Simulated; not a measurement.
{"formula": "Ca2Ru2Si2C", "space_group": "C2/m", "property": "Bader charges", "method": {"name": "r²SCAN, with Bader's analysis of the density", "program": "our DFT code", "known_error": "In our tests on over 100 crystals, our DFT code's and VASP's mean charges of an element differed by 0.01 e in the median, and by about 0.3 e at most, in perchlorates, where our DFT code's match a calculation with all the electrons."}, "notes": ["A Bader charge is not an oxidation state: in a salt it's usually smaller, and in an alloy it also counts how the atoms share the space.", "Our own script averages the atoms' charges, and gives any maximum of the density on a bond between two like atoms of a non-metal or metalloid to those atoms.", "Electrons between the atoms, as in an electride, count as an atom's unless the density has a maximum there."], "structure": {"cell": {"a": 10.929, "b": 4.084, "c": 7.118, "beta": 130.2}, "sites": [["Ca", "4i", 0.4322, 0, 0.163], ["Ru", "4i", 0.2017, 0, 0.3105], ["Si", "4i", 0.1549, 0, 0.5961], ["C", "2a", 0, 0, 0]], "relaxed_in": "r²SCAN", "starting_structure": "a calculated one from the Alexandria database"}, "values": {"mean_charges_e": {"Ca": 1.4, "Ru": -0.7, "Si": -0.18, "C": -1.05}, "mean_basin_volumes_Å3": {"Ca": 13.2, "Ru": 20.8, "Si": 19.8, "C": 13.8}}, "ground_state": {"method": "r²SCAN", "program": "our DFT code", "energy_above_hull_meV_per_atom": 24, "magnetic_order": "none"}, "run_times": {"this_property": ["Our DFT code, r²SCAN single point with Bader charges (7 atoms, 720 k-points): 27 s on 4 vCPUs (AMD EPYC)."]}}